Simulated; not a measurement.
{"formula": "Rb2LiPuI5", "space_group": "Cmc2_1", "property": "orbital make-up of the electronic states", "method": {"name": "r²SCAN+U (U = 1 eV on Pu), with Löwdin's projections of the states", "program": "dft", "known_error": "We haven't tested it with a U on an f shell, and without a U another choice of orbitals often changes a share by 10 to 60% of itself, and typically moves a centre by 0.1 eV, or by 0.3 for an early metal's d and 0.7 for a metal's p."}, "notes": ["The DFT code projects the states on free atoms' orbitals, made orthogonal by Löwdin's method, and our own script averages over energy, so counts and shares are approximate.", "A shell's centre is the mean energy of the middle 80% of its filled states, over all its element's atoms, and its marks are the means around their 10% and 90% points. Its count includes its share of the bonds, so a formally empty shell has one too.", "Energies are from the valence-band top, and states are counted down to −12 eV, or −17 for Rb 4p, Pu 6d and I 5p. A shell may have gaps between its marks, so its centre is a mean and needn't be a level. Weight in a distant band can pull a mark far out, and the centre too.", "The U lowers the filled states of the shell that it acts on and raises the empty ones, so these figures depend on its size.", "In reality the 5f states of Pu are much changed by spin–orbit coupling and by correlation, which are left out, so their figures are only a rough guide.", "The shares of the highest filled and the lowest empty state are means over any states that are degenerate with them. Those within 0.3 eV can differ, since a flatter band nearby can outweigh that state.", "The rest of the states lies in shells that aren't named, such as most elements' outer s, or in no orbital, as between the atoms. Most metals' empty p shells aren't projected on, so their neighbours' counts and shares take in part of that weight.", "The d shell of Pu is wide enough to take in part of the neighbours' states, so its weight in the filled states can be too high.", "These states are calculated without spin–orbit coupling, which would split I 5p and Rb 4p.", "The remaining notes are on the crystal's structure and ground state.", "In our tests, r²SCAN+U put plutonium's dihalides, Pu₂Cl₅ and Pu₂Br₅ 40 to 110 meV per atom below mixtures of the metal and the trihalide. That is doubtful, since a study of the phase diagram of Pu and PuCl₃ found no lower chloride (Los Alamos report LADC-5728).", "The ground state's two gaps alone don't show whether spin–orbit coupling has inverted the bands.", "With spin–orbit coupling a gap in r²SCAN+U is usually too narrow, unless the bands are inverted, so it needn't be nearer the real one than the gap without.", "r²SCAN+U can choose the wrong magnetic order, or give one to a crystal that really has none."], "caution": "The crystal's structure or ground state is in some doubt; see the notes after the results.", "structure": {"cell": {"a": 4.816, "b": 21.028, "c": 15.212}, "sites": [["Rb", "4a", 0, 0.1091, 0], ["Rb", "4a", 0, 0.1255, 0.359], ["Li", "4a", 0, 0.4457, 0.2543], ["Pu", "4a", 0, 0.2007, 0.6629], ["I", "4a", 0, 0.0459, 0.6614], ["I", "4a", 0, 0.2914, 0.0179], ["I", "4a", 0, 0.3112, 0.3101], ["I", "4a", 0, 0.3531, 0.677], ["I", "4a", 0, 0.5031, 0.412]], "relaxed_in": "r²SCAN+U (U = 1 eV on Pu)", "starting_structure": "a calculated one from the Alexandria database"}, "values": {"filled_shells": {"Rb 4p": {"electrons_per_atom": 6.0, "centre_eV": -12.76, "lower_mark_eV": -12.9, "upper_mark_eV": -12.6}, "Pu 6d": {"electrons_per_atom": 1.4, "centre_eV": null, "lower_mark_eV": null, "upper_mark_eV": -3.8}, "Pu 5f": {"electrons_per_atom": 6.0, "centre_eV": -0.41, "lower_mark_eV": -0.9, "upper_mark_eV": -0.1}, "I 5p": {"electrons_per_atom": 5.5, "centre_eV": -4.01, "lower_mark_eV": -4.9, "upper_mark_eV": -3.3}}, "shares_within_0.3_eV_of_the_valence_band_top_percent": {"Pu 5f": 97, "I 5p": 1, "Pu 6d": 1, "the rest": 1}, "shares_within_0.3_eV_of_the_conduction_band_bottom_percent": {"Pu 6d": 75, "I 5p": 4, "Pu 5f": 2, "the rest": 19}, "shares_of_the_highest_filled_state_percent": {"Pu 5f": 95, "I 5p": 5}, "shares_of_the_lowest_empty_state_percent": {"Pu 6d": 78, "I 5p": 2, "the rest": 20}, "other_spins_edge_below_the_valence_band_top_eV": 3.04, "other_spins_edge_above_the_conduction_band_bottom_eV": 0.77, "top_and_bottom_have_opposite_spins": false}, "ground_state": {"method": "r²SCAN+U", "program": "dft", "energy_above_hull_meV_per_atom": 0, "magnetic_order": "ferromagnetic", "kind_of_order_is_decided_in_this_method": false}, "notes_on_the_results": {"notes": ["Part of Pu 6d lies far down, among the s bands, which pull its lower mark down to −14.3 eV, and can pull its centre too, which comes out at −6.09 eV, so neither is given as a value.", "The highest energy at which Rb 4p holds most of the states is −12.57 eV, and the next band begins 7.10 eV above that.", "The remaining notes are on the crystal's structure and ground state.", "The ground state's moments on plutonium are the spins alone, without the orbital moments that spin–orbit coupling brings. The real moments on plutonium, and their order, may be quite different, or they may vanish.", "The magnetic order is undecided, since the lowest states are too close to rank with confidence.", "The gap depends on the order: in r²SCAN+U and on the same k-points, another state, with opposed spins and no net moment, has a gap that is 0.12 eV wider.", "The electrons with a U may settle in several states, and this is the lowest that a search found in this cell."]}, "run_times": {"this_property": ["r²SCAN+U single point with density of states (18 atoms, 108 k-points, 576-point k-mesh for the density of states, spin-polarised): 9.4 min on 16 vCPUs (AMD EPYC)."]}}